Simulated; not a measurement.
{"formula": "Mg12In3Sn", "space_group": "P4/mmm", "property": "plasma frequency and Fermi velocity", "method": {"name": "r²SCAN", "program": "The DFT code and BoltzTraP2 26.3.1", "known_error": "In our tests on 28 metals, its plasma frequencies missed the measured ones by 13% in the median and were mostly too high, most of all in the magnets Fe and FeSn, at 1.7 and 2.6 times the measured."}, "notes": ["BoltzTraP2 interpolated the bands from 2673 irreducible k-points. The sums over the Fermi surface are at 300 K, without spin–orbit coupling. The plasma frequency is Drude's, unscreened. All electrons are taken to have one mean free path λ, which isn't calculated. Correlations that make electrons heavier are left out."], "structure": {"cell": {"a": 4.456, "c": 17.894}, "sites": [["Mg", "1a", 0, 0, 0], ["Mg", "1b", 0, 0, 0.5], ["Mg", "2g", 0, 0, 0.2502], ["Mg", "4i", 0, 0.5, 0.1252], ["Mg", "4i", 0, 0.5, 0.3743], ["In", "1c", 0.5, 0.5, 0], ["In", "2h", 0.5, 0.5, 0.2495], ["Sn", "1d", 0.5, 0.5, 0.5]], "relaxed_in": "r²SCAN", "starting_structure": "a calculated one from the Alexandria database"}, "values": {"plasma_frequency_eV": 6.84, "rms_fermi_velocity_1e5_m_per_s": 10.2, "resistivity_times_mean_free_path_1e-16_ohm_m2": 11.2, "lowest_plasma_frequency_eV": 6.42, "highest_plasma_frequency_eV": 7.05, "resistivity_times_mean_free_path_along_best_axis_1e-16_ohm_m2": 10.6, "resistivity_times_mean_free_path_along_worst_axis_1e-16_ohm_m2": 12.4}, "ground_state": {"method": "r²SCAN", "program": "dft", "energy_above_hull_meV_per_atom": 14, "magnetic_order": "none"}, "notes_on_the_results": {"notes": ["The plasma frequency is 7.05 eV in the ab plane and 6.42 along c, with a root mean square of 6.84. On their own k-mesh, these sums have 0.38 states per eV and atom at the Fermi level.", "The resistivity times λ is 10.6 × 10⁻¹⁶ Ω m² in the ab plane and 12.4 along c, with a harmonic mean of 11.2."]}, "run_times": {"this_property": ["r²SCAN single point with band energies, 12 runs (16 atoms, 243 k-points): from 10 s (bands at 77 k-points) to 61 s (bands at 1,336 k-points) on 16 vCPUs (AMD EPYC), summing to 6.6 min.", "BoltzTraP2, band interpolation and Boltzmann transport, 6 runs (16 atoms, 13 bands): from 11 s (40 irreducible k-points) to 68 s (2,673 irreducible k-points) on 4 vCPUs (AMD EPYC), summing to 2.5 min.", "Together these used 1.9 vCPU-hours."]}}